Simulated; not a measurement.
{"material": "amorphous Ga₇₅Co₂₅", "nominal_atomic_percent": {"Co": 25.0, "Ga": 75.0}, "how_its_cells_were_made": "The learned potential PET-OMat-S 1.0 cooled 6 melts of about 100 atoms (starting temperature 1200 to 1400 K) at 9 to 11 K/ps, with its pressure corrected to DFT's, to 45% of their starting temperature, and then to 300 K in a few ps. VASP, in r²SCAN at one k-point, with collinear spin from a ferromagnetic start, then relaxed each glass's atoms and volume at 0 K. So fast a quench leaves more disorder than a real glass has, and the composition may really crystallise or unmix.", "cell": "Number 2 of 6. One cell's values scatter about the glass's.", "atoms_in_the_cell": {"Co": 25, "Ga": 75}, "structure": {"method": "A learned potential's quench, relaxed in r²SCAN by VASP.", "cubic_cell_side_angstrom": 11.432, "positions_angstrom": {"Co": [[8.14, 2.34, 8.4], [3.43, 7.13, 11.41], [2.67, 7.14, 5.69], [4.54, 5.09, 9.42], [0.35, 3.63, 10.09], [0.2, 1.34, 6.4], [7.37, 2.49, 11.07], [5.59, 4.34, 0.63], [7.09, 8.58, 8.51], [10.07, 5.92, 10.94], [10.36, 8.33, 5.11], [10.62, 0.24, 2.02], [1.43, 3.35, 1.08], [3.53, 9.97, 5.53], [0.56, 9.46, 8.68], [10.31, 5.82, 6.46], [7.29, 3.25, 2.25], [10.72, 10.84, 10.63], [6.31, 0.62, 2.97], [6.09, 7.6, 3.33], [8.36, 9.78, 6.45], [6.21, 0.99, 9.43], [7.15, 9.55, 1.68], [4.06, 0.37, 10.76], [2.23, 10.29, 2.86]], "Ga": [[1.49, 1.23, 2.23], [10.74, 7.3, 1.49], [10.78, 5.5, 8.74], [11.16, 0.3, 8.55], [3.92, 0.86, 8.43], [7.82, 2.32, 4.33], [10.46, 2.85, 8.0], [3.32, 3.49, 2.43], [9.42, 6.34, 4.25], [0.59, 6.58, 4.44], [10.7, 10.36, 6.33], [4.03, 0.16, 1.87], [6.47, 11.39, 0.3], [7.98, 4.86, 0.49], [1.37, 9.06, 4.86], [9.46, 9.59, 8.7], [3.31, 9.69, 0.34], [1.25, 5.38, 6.68], [6.72, 4.03, 9.18], [5.38, 9.95, 3.5], [7.14, 8.79, 10.9], [3.1, 5.17, 4.48], [8.73, 7.48, 6.9], [5.36, 10.24, 9.45], [7.96, 8.73, 4.37], [7.47, 11.16, 8.01], [10.77, 9.63, 3.28], [4.08, 3.42, 7.57], [10.72, 4.25, 1.0], [8.41, 6.89, 9.69], [10.88, 1.15, 4.17], [1.57, 2.36, 8.18], [3.63, 8.15, 3.81], [1.07, 5.86, 11.38], [4.3, 6.08, 2.1], [4.52, 7.84, 9.32], [8.46, 11.15, 2.78], [5.29, 6.68, 5.33], [1.91, 7.82, 1.82], [0.65, 10.06, 0.98], [6.32, 6.32, 7.9], [9.31, 4.11, 3.18], [2.36, 2.02, 10.9], [3.71, 6.16, 7.46], [6.16, 1.86, 7.11], [10.91, 3.67, 5.41], [4.83, 2.75, 10.29], [5.24, 2.7, 3.74], [9.14, 1.22, 6.44], [8.94, 1.89, 1.4], [5.78, 9.29, 6.45], [5.22, 8.31, 1.22], [1.95, 8.15, 9.97], [2.73, 8.71, 7.47], [1.82, 10.94, 10.09], [2.13, 0.45, 4.79], [8.75, 0.76, 10.13], [10.8, 8.16, 10.33], [5.85, 6.35, 10.98], [5.96, 4.16, 5.78], [1.96, 11.1, 7.24], [2.17, 4.76, 9.08], [7.28, 11.34, 5.14], [9.35, 3.52, 10.18], [8.42, 4.39, 6.94], [3.28, 4.61, 0.08], [0.76, 4.33, 3.13], [6.65, 5.36, 2.86], [11.25, 1.62, 0.04], [9.26, 9.91, 0.69], [2.08, 2.96, 5.63], [8.21, 7.45, 1.97], [5.5, 2.1, 1.22], [4.78, 0.59, 5.2], [0.19, 7.78, 7.12]]}}, "density": {"method": "The volume that VASP's r²SCAN gave after the learned potential's quench.", "known_error": "Against 31 measured amorphous metals it was 3% high on average, and its root-mean-square error in a change was 9%.", "g_per_cm3": 7.45}}